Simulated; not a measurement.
{"formula": "SrLuCuTe3", "space_group": "Cmcm", "property": "orbital make-up of the electronic states", "method": {"name": "r²SCAN+rVV10, with Löwdin's projections of the states", "program": "our DFT code", "known_error": "In our tests on 61 crystals, our DFT code and VASP agreed within 0.05 eV on a centre and 1 point on a share nine times in ten, but another choice of orbitals often changes a share by 10 to 60% of itself, and typically moves a centre by 0.1 eV, or by 0.3 for an early metal's d and 0.7 for a metal's p."}, "notes": ["Our DFT code projects the states on free atoms' orbitals, made orthogonal by Löwdin's method, and our own script averages over energy, so counts and shares are approximate.", "A shell's centre is the mean energy of the middle 80% of its filled states, over all its element's atoms, and its marks are the means around their 10% and 90% points. Its count includes its share of the bonds, so a formally empty shell has one too.", "Energies are from the valence-band top, and states are counted down to −12 eV, or −17 for Lu 5d, Te 5s and Te 5p. A shell may have gaps between its marks, so its centre is a mean and needn't be a level. Weight in a distant band can pull a mark far out, and the centre too.", "The shares of the highest filled and the lowest empty state are means over any states that are degenerate with them. Those within 0.3 eV can differ, since a flatter band nearby can outweigh that state.", "The rest of the states lies in shells that aren't named, such as most elements' outer s, or in no orbital, as between the atoms. Most metals' empty p shells aren't projected on, so their neighbours' counts and shares take in part of that weight.", "The empty d shell of Sr is projected on for the shares, and not for the counts.", "The d shells of Sr and Lu are wide enough to take in part of the neighbours' states, so their weight in the filled states can be too high.", "r²SCAN puts Lu's filled 4f levels too high, so their centre is too shallow.", "These states are calculated without spin–orbit coupling, which would split Lu 4f and Te 5p.", "The remaining notes are on the crystal's structure and ground state.", "r²SCAN+rVV10 puts Cu's and Ag's filled d levels too high, so such a compound's gap is typically 0.6 to 1.1 eV too narrow, and can close.", "With spin–orbit coupling a gap in r²SCAN+rVV10 is usually too narrow, so it needn't be nearer the real one than the gap without."], "structure": {"cell": {"a": 4.286, "b": 14.38, "c": 11.127}, "sites": [["Sr", "4c", 0, 0.245, 0.25], ["Lu", "4a", 0, 0, 0], ["Cu", "4c", 0, 0.5303, 0.25], ["Te", "4c", 0, 0.9222, 0.25], ["Te", "8f", 0, 0.3605, 0.5614]], "relaxed_in": "r²SCAN+rVV10", "starting_structure": "a calculated one from the Open Quantum Materials Database"}, "values": {"filled_shells": {"Lu 5d": {"electrons_per_atom": 2.1, "centre_eV": null, "lower_mark_eV": null, "upper_mark_eV": -1.3}, "Lu 4f": {"electrons_per_atom": 14.0, "centre_eV": -5.52, "lower_mark_eV": -5.6, "upper_mark_eV": -5.5}, "Cu 3d": {"electrons_per_atom": 9.8, "centre_eV": -2.36, "lower_mark_eV": -3.4, "upper_mark_eV": -1.2}, "Te 5s": {"electrons_per_atom": 1.8, "centre_eV": -11.27, "lower_mark_eV": -11.8, "upper_mark_eV": -9.3}, "Te 5p": {"electrons_per_atom": 4.9, "centre_eV": -2.84, "lower_mark_eV": -4.6, "upper_mark_eV": -1.0}}, "shares_within_0.3_eV_of_the_valence_band_top_percent": {"Te 5p": 72, "Cu 3d": 21, "Lu 5d": 3, "Sr 4d": 2, "the rest": 2}, "shares_within_0.3_eV_of_the_conduction_band_bottom_percent": {"Lu 5d": 55, "Sr 4d": 27, "Te 5p": 6, "Cu 3d": 3, "the rest": 8}, "shares_of_the_highest_filled_state_percent": {"Te 5p": 77, "Cu 3d": 21, "the rest": 1}, "shares_of_the_lowest_empty_state_percent": {"Lu 5d": 55, "Sr 4d": 27, "Cu 3d": 5, "Te 5p": 4, "the rest": 9}}, "ground_state": {"method": "r²SCAN+rVV10", "program": "our DFT code", "energy_above_hull_meV_per_atom": 0, "magnetic_order": "none"}, "notes_on_the_results": {"notes": ["Part of Lu 5d lies far down, among the s bands, which pull its lower mark down to −10.8 eV, and can pull its centre too, which comes out at −3.68 eV, so neither is given as a value."]}, "run_times": {"this_property": ["Our DFT code, r²SCAN+rVV10 single point with density of states, 2 runs (12 atoms, 147 k-points, 980-point k-mesh for the density of states): 40 to 62 s each on 16 vCPUs.", "Of these, the runs added for the analysis of the shells (methods run: r²SCAN+rVV10) used 17 vCPU-minutes.", "Of these, the runs added for the analysis of the band edges (methods run: r²SCAN+rVV10) used 11 vCPU-minutes.", "A calculation may also rest on runs that weren't added for it."]}}